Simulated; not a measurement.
{"formula": "RbK2TaSe4", "space_group": "I-42m", "property": "effective masses", "method": {"name": "r²SCAN+rVV10 without spin–orbit coupling or phonons, as the bare bands' conductivity masses, averaged over each edge's carriers at 300 K", "program": "The DFT code and BoltzTraP2 26.3.1", "known_error": "In our tests against HSE06 with spin–orbit coupling, r²SCAN's mean masses were 8% off for the electrons of 12 semiconductors and 13% off for the holes of nine, which were mostly too light."}, "notes": ["A carrier's mass is the harmonic mean over directions.", "The distance to the next band is the least at one k-point, among the states within 0.1 eV of the edge.", "Spin–orbit coupling on its heavy atoms can change the masses markedly.", "Coordinates of k are in the reciprocal axes of the conventional cell.", "The remaining notes are on the crystal's structure and ground state.", "The gap in r²SCAN+rVV10 is typically 20 to 30% too narrow, by our tests."], "structure": {"cell": {"a": 7.946, "c": 8.238}, "sites": [["Rb", "2a", 0, 0, 0], ["K", "4c", 0, 0.5, 0], ["Ta", "2b", 0, 0, 0.5], ["Se", "8i", 0.1757, 0.1757, 0.3324]], "relaxed_in": "r²SCAN+rVV10", "starting_structure": "a calculated one from the Open Quantum Materials Database"}, "values": {"electron_mass_mₑ": 1.0, "electron_masses_by_direction_mₑ": {"in the ab plane": 1.1, "along c": 0.87}, "electron_density_of_states_mass_mₑ": 1.2, "effective_density_of_conduction_states_at_300_K_per_cm3": 3.2e+19, "conduction_bottom_at": "zone-boundary point k = (0, 0, 1)", "distance_to_the_next_conduction_band_eV": 0.01, "hole_mass_mₑ": 1.3, "hole_masses_by_direction_mₑ": {"in the ab plane": 1.3, "along c": 1.3}, "hole_density_of_states_mass_mₑ": 1.3, "effective_density_of_valence_states_at_300_K_per_cm3": 3.7e+19, "valence_top_at": "zone-boundary point k = (0, 0, 1)", "distance_to_the_next_valence_band_eV": 0.04}, "ground_state": {"method": "r²SCAN+rVV10", "program": "dft", "energy_above_hull_meV_per_atom": 25, "magnetic_order": "none"}, "run_times": {"this_property": ["r²SCAN+rVV10 single point with band energies (8 atoms, 32 k-points, bands at 27 k-points): 32 s on 4 vCPUs (Intel Xeon).", "r²SCAN+rVV10 single point with band energies, 4 runs (8 atoms, 32 k-points): from 10 s (bands at 82 k-points) to 34 s (bands at 320 k-points) on 16 vCPUs, summing to 77 s.", "BoltzTraP2, band interpolation and Boltzmann transport (8 atoms, 5 bands, 174 irreducible k-points): 3 s on 4 vCPUs (AMD EPYC).", "Together these used 23 vCPU-minutes."]}}